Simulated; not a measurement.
{"material": "ZnO with Na on 25% of the cation sites and In on 25% of the cation sites, stress-free", "series": ["ZnO with 12 Na on cation sites and 12 X on cation sites, in a cell of 48 formula units, stress-free: the element X changes", "ZnO with n Na on cation sites and n In on cation sites, in a cell of 48 formula units, stress-free: the number n changes"], "method": "Plane-wave PAW DFT in our DFT code, with static nuclei, in a neutral periodic cell of 48 formula units, Zn24Na12In12O48. Structures were searched with the learned potential PET-MAD, which also proposed the steps, and relaxed on r²SCAN+rVV10's forces at the k-point (¼, ¼, ¼). Values in r²SCAN, PBEsol and LDA are each relaxed again in that functional, on its own lattice, and HSE06's are single points on the r²SCAN+rVV10 structures. Energies, gaps and charges are taken on four k-points that include Γ, after a search for lower electronic states, which also tries spin in the main method, and in the others if the gap is narrow. A gap is between the last filled and the first empty level there, a defect's included. The smooth cutoff is centred at 570 eV, or 510 eV in HSE06. The cell's size and c/a are free, and it keeps its hexagonal shape. The cations are in one fixed quasi-random arrangement. Coordinations are Hoppe's effective ones, with their weighted bond lengths. The dopants' and vacancies' sites aren't searched again in the reversed state, so it can differ in energy. Uniform reversal is a climbing elastic band on which the columns of atoms along c are held in step. The atoms are otherwise free. A barrier is its top over the starting state. That top wasn't tested for a second unstable direction, so a lower way may lie beside it. The polarisation is half the charge that a reversal moves along c, by Berry phases. Those phases, and the images' and the reversed state's energies, are at (¼, ¼, ¼). The steepest slope is the field along c at which the band's own path would run downhill throughout. Nothing is relaxed in a field, so it only estimates the intrinsic coercive field. Real films switch by nuclei and moving walls, at lower fields. The free path holds no atoms, and its barrier depends on the cell's size. It was searched with PET-MAD, on which its way between the saddles rests. The other methods have only the saddle that is highest in the main one.", "known_errors": ["The checks against measurements give mean differences, for r²SCAN+rVV10 unless another method is named. Our marks were set beforehand. A value's is in brackets, and changes between compositions or stresses have to be within 50% of their size, with 80% going the right way.", "The polarisation, against the remanent one of AlScN, AlBN, AlYN, AlGdN, GaScN and ZnMgO films: 7% off on 15 values (mark 10%); the changes are 37% off; 6 of 6 go the right way. This met our marks.", "The steepest slope of a uniform reversal's energy against its polarisation, in stress-free cells, against alloy films' coercive fields: 4.0 times as large on 9 values (mark 50%). This missed our marks. In clamped AlScN it's 6 times. Films switch by nuclei and moving walls.", "That slope's relative changes, against those of coercive fields: the changes are 39% off; 12 of 14 go the right way. This met our marks.", "Barriers have no measured values. Other dopants weren't checked, nor the effects of vacancies.", "VASP's r²SCAN+rVV10 differs by 1% on 6 barriers (of 228 meV per formula unit on average).", "In undoped crystals, on 24 barriers (of 409 meV per formula unit on average), the differences from the RPA are 3% for r²SCAN+rVV10, 4% for r²SCAN, 8% for PBEsol, 4% for LDA and 2% for HSE06.", "The free path is searched twice, the second time harder, and the lower sound one is kept. ", "Our DFT code warns that the Berry phases' mesh is coarse, but 2×2×4 k-points changed 7 polarisations by 0.2% at most.", "Another quasi-random arrangement of the dopants changed 12 uniform barriers by 4% on average, and 19 meV per formula unit at most."], "doubts": ["Some of these results are doubtful; see the notes after them."], "starting_state": {"r²SCAN+rVV10": {"a_A": 3.46, "c_A": 5.024, "c_over_a": 1.452, "mean_u": 0.4151, "least_and_most_buckling_of_a_column_A": [0.21, 0.63], "volume_per_cation_site_A3": 26.05, "by_element": {"Zn": {"coordination": 3.9, "bond_A": 1.976, "bader_charge_e": 1.27}, "Na": {"coordination": 4.1, "bond_A": 2.239, "bader_charge_e": 0.86}, "In": {"coordination": 4.3, "bond_A": 2.104, "bader_charge_e": 1.85}, "O": {"coordination": 3.8, "bond_A": 2.047, "bader_charge_e": -1.31}}}, "gap_eV": {"r²SCAN+rVV10": 0.65, "HSE06": 1.72}}, "uniform_reversal": {"by the layered hexagonal structure": {"motion": "Each buckled layer flattens, and buckles the other way.", "barrier_meV_per_formula_unit": {"r²SCAN+rVV10": 10.3, "r²SCAN": 19.8, "PBEsol": 26.5, "LDA": 18.8, "HSE06": 29.9}, "polarisation_uC_per_cm2": {"r²SCAN+rVV10": 55.2, "r²SCAN": 62.3}, "no_polarisation": {"PBEsol": "The gap falls under 0.15 eV on this route.", "LDA": "The gap falls under 0.15 eV on this route."}, "steepest_slope_as_a_field_there_and_back_MV_per_cm": {"r²SCAN+rVV10": [3.0, 4.9], "r²SCAN": [4.0, 5.5]}, "reversed_state's_energy_meV_per_formula_unit": {"r²SCAN+rVV10": -4.8, "r²SCAN": -5.4, "PBEsol": -4.8, "LDA": -4.7}, "r²SCAN+rVV10": {"anions'_mean_travel_against_the_cations_A": 0.877, "effective_charge_of_an_anion_over_that_travel_e": -2.05, "images": {"charge_switched_uC_per_cm2": [0.0, 4.2, 10.4, 19.6, 32.9, 50.9, 53.6, 64.4, 80.2, 91.7, 100.0, 105.6, 110.4], "energy_meV_per_formula_unit": [0.0, 1.0, 3.8, 7.7, 10.5, 9.5, 10.6, 9.7, 8.3, 5.0, 1.5, -3.0, -4.8], "largest_force_left_eV_per_A": 0.05}}, "top": {"r²SCAN+rVV10": {"a_A": 3.597, "c_A": 4.501, "c_over_a": 1.252, "mean_u": 0.5006, "least_and_most_buckling_of_a_column_A": [-0.06, 0.03], "volume_per_cation_site_A3": 25.21, "by_element": {"Zn": {"coordination": 4.1, "bond_A": 2.023, "bader_charge_e": 1.29}, "Na": {"coordination": 4.6, "bond_A": 2.261, "bader_charge_e": 0.85}, "In": {"coordination": 4.7, "bond_A": 2.122, "bader_charge_e": 1.86}, "O": {"coordination": 4.2, "bond_A": 2.09, "bader_charge_e": -1.32}}}, "gap_eV": {"r²SCAN+rVV10": 0.44, "HSE06": 1.48}}}}, "lowest_free_path_found": {"search": "PET-MAD relaxed 10 paths, towards 1 reversed state. The one that was kept, by its r²SCAN+rVV10 top, began as the route by the layered hexagonal structure, taken as a moving front. It has 3 high summits in PET-MAD, of which r²SCAN+rVV10 refined 1.", "barrier_meV_per_formula_unit": {"r²SCAN+rVV10": 2.2, "r²SCAN": 8.4, "PBEsol": 15.3, "LDA": 9.1, "HSE06": 21.1}, "r²SCAN+rVV10": {"barrier_eV_per_cell": 0.11, "barrier_over_the_lowest_uniform_one": 0.21, "columns_at_the_top": {"under a fifth of the way": 0, "on their way": 24, "over four fifths of the way": 0}}, "top": {"r²SCAN+rVV10": {"a_A": 3.582, "c_A": 4.545, "c_over_a": 1.269, "mean_u": 0.5029, "least_and_most_buckling_of_a_column_A": [-0.2, 0.24], "volume_per_cation_site_A3": 25.26, "by_element": {"Zn": {"coordination": 4.1, "bond_A": 2.011, "bader_charge_e": 1.28}, "Na": {"coordination": 4.6, "bond_A": 2.269, "bader_charge_e": 0.85}, "In": {"coordination": 4.8, "bond_A": 2.127, "bader_charge_e": 1.86}, "O": {"coordination": 4.1, "bond_A": 2.083, "bader_charge_e": -1.32}}}, "gap_eV": {"r²SCAN+rVV10": 0.47, "HSE06": 1.54}}}, "changes": {"from": "ZnO, stress-free", "the barrier to uniform reversal by the layered hexagonal structure, in meV per formula unit": {"r²SCAN+rVV10": -97.3, "r²SCAN": -99.0, "PBEsol": -95.2, "LDA": -105.6, "HSE06": -101.3, "methods_agree_on_the_sign": "yes"}, "the barrier on the lowest free path found, in meV per formula unit": {"r²SCAN+rVV10": -64.7, "r²SCAN": -53.5, "PBEsol": -44.5, "LDA": -58.1, "HSE06": -34.6, "methods_agree_on_the_sign": "yes"}, "the polarisation that reverses by the layered hexagonal structure, in μC/cm²": {"r²SCAN+rVV10": -30.2, "r²SCAN": -22.6, "methods_agree_on_the_sign": "yes among these, but there is no value in PBEsol and LDA"}}, "r²SCAN+rVV10_structure_at_the_top_by_the_layered_hexagonal_structure": {"cell_A": [[10.79, 0.0, 0.0], [0.0, 12.459, 0.0], [0.0, 0.0, 9.002]], "fractional_positions": {"Zn": "0.0084 0.0117 0.9928; 0.1658 0.2424 0.9910; 0.0083 0.0098 0.4623; 0.1663 0.2456 0.4615; 0.0016 0.1692 0.7245; 0.1576 0.4031 0.7286; 0.9781 0.6658 0.2301; 0.9970 0.4958 0.4776; 0.9735 0.6549 0.7273; 0.3384 0.1622 0.2352; 0.4993 0.4151 0.2279; 0.4997 0.2506 0.4889; 0.5187 0.9229 0.2162; 0.5326 0.9423 0.7369; 0.8416 0.2452 0.9751; 0.6901 0.9988 0.4779; 0.8415 0.2437 0.4833; 0.6790 0.1703 0.7277; 0.8356 0.4058 0.7236; 0.6611 0.4953 0.9633; 0.8451 0.9100 0.2292; 0.6616 0.4948 0.4982; 0.8191 0.7488 0.4780; 0.6799 0.6488 0.7249", "Na": "0.0020 0.1677 0.2286; 0.1673 0.4104 0.2221; 0.1832 0.9409 0.2309; 0.1831 0.9320 0.7282; 0.3508 0.9974 0.9837; 0.3538 0.0020 0.4734; 0.3264 0.1820 0.7188; 0.4984 0.4249 0.7334; 0.3283 0.4965 0.9759; 0.2945 0.6593 0.7303; 0.6990 0.0031 0.9850; 0.8123 0.7475 0.9781", "In": "0.9983 0.4926 0.9770; 0.1333 0.7705 0.9713; 0.1349 0.7645 0.4883; 0.4984 0.2518 0.9639; 0.4796 0.7543 0.9271; 0.3187 0.6735 0.2272; 0.3259 0.4893 0.4847; 0.4800 0.7631 0.5329; 0.6645 0.1614 0.2319; 0.8212 0.4158 0.2356; 0.6485 0.6691 0.2309; 0.8547 0.9151 0.7338", "O": "0.9861 0.9946 0.2399; 0.1848 0.2377 0.2285; 0.9990 0.1720 0.4809; 0.1488 0.4153 0.4758; 0.0012 0.0154 0.7116; 0.1472 0.2532 0.7218; 0.9979 0.1692 0.9705; 0.1529 0.4029 0.9706; 0.9816 0.5073 0.2231; 0.1406 0.7420 0.2311; 0.9806 0.6576 0.4732; 0.1634 0.9231 0.4761; 0.9869 0.4969 0.7324; 0.1157 0.7487 0.7271; 0.9904 0.6589 0.9830; 0.1617 0.9291 0.9769; 0.3782 0.0117 0.2283; 0.5033 0.2539 0.2298; 0.3386 0.1857 0.4761; 0.5057 0.4142 0.4681; 0.3862 0.8645 0.7266; 0.5234 0.2423 0.7304; 0.3315 0.1760 0.9751; 0.5113 0.4162 0.9956; 0.3467 0.5089 0.2462; 0.4854 0.7599 0.2403; 0.3120 0.6758 0.4740; 0.5407 0.9131 0.4863; 0.3073 0.4860 0.7098; 0.5059 0.6715 0.7245; 0.3088 0.6860 0.9923; 0.5365 0.9033 0.9807; 0.6857 0.9939 0.2406; 0.8252 0.2535 0.2300; 0.6731 0.1673 0.4715; 0.8314 0.4152 0.4743; 0.6863 0.0118 0.7192; 0.8344 0.2513 0.7271; 0.6750 0.1789 0.9883; 0.8236 0.4129 0.9849; 0.6584 0.5011 0.2380; 0.8207 0.7505 0.2426; 0.6556 0.6622 0.4717; 0.8430 0.9067 0.4910; 0.6902 0.4950 0.7256; 0.8203 0.7416 0.7172; 0.6364 0.6523 0.9948; 0.8710 0.9119 0.9647"}}, "notes_on_the_results": {"doubts": ["In r²SCAN+rVV10 the band by the layered hexagonal structure turns sharply at its highest image, which thus wasn't climbing when the band ended. So that barrier is only that image's height, and may be no saddle's."]}, "run_times": ["one route's r²SCAN+rVV10 relaxations and elastic bands in our DFT code, with starts and steps from PET-MAD (96 atoms): 1,061 s on 8 vCPUs (AMD EPYC 9755).", "a search for paths with PET-MAD, and its r²SCAN+rVV10 saddles in our DFT code, 2 runs (96 atoms): 2,624 to 6,427 s each on 16 vCPUs (AMD EPYC 9755).", "r²SCAN+rVV10 single points in our DFT code, with a search for lower electronic states and Bader charges (96 atoms): 1,071 s on 8 vCPUs (AMD EPYC 9755).", "the phases, bands and saddle relaxed again in r²SCAN, in our DFT code, with steps from PET-MAD (96 atoms): 681 s on 8 vCPUs (AMD EPYC 9755).", "r²SCAN single points in our DFT code, with a search for lower electronic states (96 atoms): 836 s on 8 vCPUs (AMD EPYC 9755).", "the phases, bands and saddle relaxed again in PBEsol, in our DFT code, with steps from PET-MAD (96 atoms): 859 s on 8 vCPUs (AMD EPYC 9755).", "PBEsol single points in our DFT code, with a search for lower electronic states (96 atoms): 929 s on 8 vCPUs (AMD EPYC 9755).", "the phases, bands and saddle relaxed again in LDA, in our DFT code, with steps from PET-MAD (96 atoms): 909 s on 8 vCPUs (AMD EPYC 9755).", "LDA single points in our DFT code, with a search for lower electronic states (96 atoms): 823 s on 8 vCPUs (AMD EPYC 9755).", "HSE06 single points in our DFT code, with a search for lower electronic states (96 atoms): 108 s on one H100.", "r²SCAN+rVV10 single points in our DFT code, with a search for lower electronic states and Berry phases (96 atoms): 249 s on 8 vCPUs (AMD EPYC 9755).", "r²SCAN single points in our DFT code, with a search for lower electronic states and Berry phases (96 atoms): 204 s on 8 vCPUs (AMD EPYC 9755).", "PBEsol single points in our DFT code, with a search for lower electronic states and Berry phases (96 atoms): 185 s on 8 vCPUs (AMD EPYC 9755).", "LDA single points in our DFT code, with a search for lower electronic states and Berry phases (96 atoms): 175 s on 8 vCPUs (AMD EPYC 9755)."]}